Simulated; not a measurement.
{"formula": "Sc3IrO", "space_group": "Pm-3m", "property": "electric field gradients and quadrupole couplings", "method": {"name": "r²SCAN", "program": "dft", "known_error": "In our tests on 74 crystals, 83 quadrupole couplings of various elements lay typically 10% from the measured ones, and within 25% four times in five, though small ones can be far off."}, "notes": ["The gradients are for atoms at rest. Vzz is the tensor's principal value of largest size. A coupling is the size of eQVzz/h, for the isotope's tabulated quadrupole moment Q (Stone, IAEA, INDC(NDS)-0833, 2021).", "Spin–orbit coupling is left out, which can move the gradients at and beside Ir. In our tests it moved some heavy elements' by next to nothing, and Bi's in Bi₂Se₃ by over half."], "caution": "The crystal's structure or ground state is in some doubt; see the notes after the results.", "values": {"sites": {"Sc": {"Vzz_1e21_V_per_m2": -1.58, "asymmetry": 0.0, "Vzz_axis": "along ⟨100⟩ (towards a neighbouring O)", "isotope": "45Sc", "quadrupole_coupling_size_MHz": 8.39, "highest_NQR_line_MHz": 1.8}, "Ir": {"Vzz_1e21_V_per_m2": 0.0}, "O": {"Vzz_1e21_V_per_m2": 0.0}}}, "structure": {"cell": {"a": 4.291}, "sites": [["Sc", "3c", 0, 0.5, 0.5], ["Ir", "1a", 0, 0, 0], ["O", "1b", 0.5, 0.5, 0.5]], "relaxed_in": "r²SCAN", "starting_structure": "a calculated one from the Alexandria database"}, "ground_state": {"method": "r²SCAN", "program": "dft", "energy_above_hull_meV_per_atom": 116, "magnetic_order": "none"}, "notes_on_the_results": {"notes": ["Among the atoms of Sc, Vzz lies along 3 different directions.", "The remaining notes are on the crystal's structure and ground state.", "Another structure of this formula, one built by analogy with a form of Sc₃AuO, in space group R-3c, lies 98 meV per atom below the crystal."]}, "run_times": {"this_property": ["r²SCAN single point with electric field gradients, 2 runs (5 atoms): 9 s (2,916 k-points) and 12 s (5,324 k-points) on 4 vCPUs (AMD EPYC)."]}}